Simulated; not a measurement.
{"series": "Exchange of hydroxide, oxide or water for C₃H₄O₄, to give Mo(VI) with n × malonate, at a net charge of −1", "what_changes": "the number of ligands, n", "about": "These values are gathered from the members' own records, and the series may have further members that aren't given here. A pair of members is compared in the methods that have both. The methods disagree on it if two put it in opposite orders, each by more than any stated margin, and it's otherwise too close to tell if one is within that margin. Signs are counted likewise. A percentage is null where the mean size is within the margin. Agreement between methods doesn't show that they're right.", "quantities": [{"quantity": "log₁₀ K of exchange, with 12 outer waters", "methods_and_checks": ["Single points in def2-TZVPD and SMD water, with any CCSD(T) in a local approximation (DLPNO) and near its basis limit, on B3LYP-D4's structures and vibrations of the lowest forms that a learned potential proposed, at 25 °C. Any CCSD(T) has ωB97M-V's outer waters. All methods share their arrangements, which scatter by about 6 kJ/mol a solute, so small differences between members may be chance. We found too few measured constants of this sort to check it. As a rough guide, this is the check of our binding constants. Against 553 binding constants that were measured, or follow from measured constants, ωB97M-V's values with 12 outer waters were 2.5 powers of ten off on average (50% of their mean size), with a mean error of +1.8.", {"for": ["n = 1"], "about": "The local approximation can err more for a metal's oxo ions than for other species. On seven such reactions it was within 0.04 eV of canonical CCSD(T) for four, and off by 1.0, 2.2 and 2.3 powers of ten for the rest, the last being for HMnO₄'s pKa with no outer waters, which it puts at −2.0 against the canonical −4.3 (about 50% off)."}], "members": [{"member": "n = 1", "note": "[MoO₃(OH)]⁻ + C₃H₄O₄ ⇌ [MoO₂(C₃H₂O₄)(OH)(H₂O)]⁻.", "ωB97M-V": 2.7, "PBE0-D3(BJ)": -2.4, "r²SCAN-D4": -0.2, "CCSD(T)": 2.6}, {"member": "n = 2", "note": "[MoO₂(C₃H₂O₄)(OH)(H₂O)]⁻ + C₃H₄O₄ ⇌ [MoO₂(C₃H₂O₄)(C₃H₃O₄)(H₂O)]⁻ + H₂O.", "ωB97M-V": -2.8, "PBE0-D3(BJ)": -2.2, "r²SCAN-D4": -3.6}], "agreement": {"margin": 0.5, "all methods": {"on_each_member's_sign": {"agree": 1, "disagree": 1}, "on_each_pair's_order": {"agree": 0, "disagree": 0, "too_close_to_tell": 1}}, "PBE0-D3(BJ) against ωB97M-V": {"on_each_member's_sign": {"agree": 1, "disagree": 1}, "on_each_pair's_order": {"agree": 0, "disagree": 0, "too_close_to_tell": 1}, "mean_difference": -2.25, "mean_absolute_difference_as_percent_of_the_mean_size": 103.6, "mean_absolute_difference_in_changes_between_members_as_percent_of_their_mean_size": 103.6}, "r²SCAN-D4 against ωB97M-V": {"on_each_member's_sign": {"agree": 1, "disagree": 0, "too_close_to_tell": 1}, "on_each_pair's_order": {"agree": 1, "disagree": 0}, "mean_difference": -1.85, "mean_absolute_difference_as_percent_of_the_mean_size": 67.3, "mean_absolute_difference_in_changes_between_members_as_percent_of_their_mean_size": 38.2}}}, {"quantity": "log₁₀ K of exchange, with no outer waters", "methods_and_checks": ["Single points in def2-TZVPD and SMD water, with any CCSD(T) in a local approximation (DLPNO) and near its basis limit, on B3LYP-D4's structures and vibrations of the lowest forms that a learned potential proposed, at 25 °C. Each species' form was chosen by ωB97M-V, allowing for outer waters, and so needn't be its lowest without them, or in another method. We found too few measured constants of this sort to check it. As a rough guide, this is the check of our binding constants. Against 553 binding constants that were measured, or follow from measured constants, ωB97M-V's values with no outer waters were 9.3 powers of ten off on average (185% of their mean size), with a mean error of +9.3.", {"for": ["n = 1"], "about": "The local approximation can err more for a metal's oxo ions than for other species. On seven such reactions it was within 0.04 eV of canonical CCSD(T) for four, and off by 1.0, 2.2 and 2.3 powers of ten for the rest, the last being for HMnO₄'s pKa with no outer waters, which it puts at −2.0 against the canonical −4.3 (about 50% off)."}], "members": [{"member": "n = 1", "note": "[MoO₃(OH)]⁻ + C₃H₄O₄ ⇌ [MoO₂(C₃H₂O₄)(OH)(H₂O)]⁻.", "ωB97M-V": 1.0, "PBE0-D3(BJ)": -0.2, "r²SCAN-D4": 1.8, "LC-ωPBE-D3(BJ)": 1.1, "CCSD(T)": 0.9}, {"member": "n = 2", "note": "[MoO₂(C₃H₂O₄)(OH)(H₂O)]⁻ + C₃H₄O₄ ⇌ [MoO₂(C₃H₂O₄)(C₃H₃O₄)(H₂O)]⁻ + H₂O.", "ωB97M-V": -0.9, "PBE0-D3(BJ)": 0.2, "r²SCAN-D4": 0.1, "LC-ωPBE-D3(BJ)": -0.4}], "agreement": {"margin": 0.5, "all methods": {"on_each_member's_sign": {"agree": 0, "disagree": 0, "too_close_to_tell": 2}, "on_each_pair's_order": {"agree": 0, "disagree": 0, "too_close_to_tell": 1}}, "PBE0-D3(BJ) against ωB97M-V": {"on_each_member's_sign": {"agree": 0, "disagree": 0, "too_close_to_tell": 2}, "on_each_pair's_order": {"agree": 0, "disagree": 0, "too_close_to_tell": 1}, "mean_difference": -0.05, "mean_absolute_difference_as_percent_of_the_mean_size": 121.1, "mean_absolute_difference_in_changes_between_members_as_percent_of_their_mean_size": 121.1}, "r²SCAN-D4 against ωB97M-V": {"on_each_member's_sign": {"agree": 1, "disagree": 0, "too_close_to_tell": 1}, "on_each_pair's_order": {"agree": 1, "disagree": 0}, "mean_difference": 0.9, "mean_absolute_difference_as_percent_of_the_mean_size": 94.7, "mean_absolute_difference_in_changes_between_members_as_percent_of_their_mean_size": 10.5}, "LC-ωPBE-D3(BJ) against ωB97M-V": {"on_each_member's_sign": {"agree": 1, "disagree": 0, "too_close_to_tell": 1}, "on_each_pair's_order": {"agree": 1, "disagree": 0}, "mean_difference": 0.3, "mean_absolute_difference_as_percent_of_the_mean_size": 31.6, "mean_absolute_difference_in_changes_between_members_as_percent_of_their_mean_size": 21.1}}}, {"quantity": "the product's shortest bond from the centre to that ligand, in Å", "methods_and_checks": ["B3LYP-D4 in C-PCM water, with no outer waters. Each species' form was chosen by ωB97M-V, allowing for outer waters, and so needn't be its lowest without them, or in another method."], "members": [{"member": "n = 1", "note": "In [MoO₂(C₃H₂O₄)(OH)(H₂O)]⁻.", "B3LYP-D4": 2.035}, {"member": "n = 2", "note": "In [MoO₂(C₃H₂O₄)(C₃H₃O₄)(H₂O)]⁻.", "B3LYP-D4": 1.983}]}]}